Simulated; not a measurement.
{"formula": "Ta3W2Ru", "space_group": "P4/mmm", "property": "orbital make-up of the electronic states", "method": {"name": "r²SCAN, with Löwdin's projections of the states", "program": "our DFT code", "known_error": "In our tests on 61 crystals, our DFT code and VASP agreed within 0.05 eV on a centre and 1 point on a share nine times in ten, but another choice of orbitals often changes a share by 10 to 60% of itself, and typically moves a centre by 0.1 eV, or by 0.3 for an early metal's d and 0.7 for a metal's p."}, "notes": ["Our DFT code projects the states on free atoms' orbitals, made orthogonal by Löwdin's method, and our own script averages over energy, so counts and shares are approximate.", "A shell's centre is the mean energy of the middle 80% of its filled states, over all its element's atoms, and its marks are the means around their 10% and 90% points. Its count includes its share of the bonds, so a formally empty shell has one too.", "Energies are from the Fermi level, and states are counted down to −12 eV, or −17 for Ta 5d and W 5d. A shell may have gaps between its marks, so its centre is a mean and needn't be a level. Weight in a distant band can pull a mark far out, and the centre too.", "Densities of states are of both spins, and are converged to about 5%, except beside narrow peaks and in dips. Those at the Fermi level are averaged over about 0.1 eV, so beside a steep edge they take in its tail.", "The rest of the states lies in shells that aren't named, such as most elements' outer s, or in no orbital, as between the atoms. Most metals' empty p shells aren't projected on, so their neighbours' counts and shares take in part of that weight.", "These states are calculated without spin–orbit coupling, which would split Ta 5d and W 5d."], "values": {"filled_shells": {"Ta 5d": {"electrons_per_atom": 3.9, "centre_eV": -2.74, "lower_mark_eV": -4.9, "upper_mark_eV": -0.9}, "W 5d": {"electrons_per_atom": 5.0, "centre_eV": -2.36, "lower_mark_eV": -4.6, "upper_mark_eV": -0.7}, "Ru 4d": {"electrons_per_atom": 7.3, "centre_eV": -3.29, "lower_mark_eV": -5.0, "upper_mark_eV": -1.5}}, "states_at_the_fermi_level_per_eV_per_atom": 0.46, "mean_states_per_eV_per_atom_in_ranges_from_the_fermi_level": {"−1.5 to 0 eV": 0.83, "−0.3 to 0 eV": 0.42, "0 to 0.3 eV": 0.54, "0 to 1.5 eV": 0.68}, "shares_at_the_fermi_level_percent": {"W 5d": 40, "Ta 5d": 30, "Ru 4d": 15, "the rest": 15}, "states_at_the_fermi_level_per_eV_per_atom_of_its_element": {"Ta 5d": 0.27, "W 5d": 0.56, "Ru 4d": 0.41}}, "structure": {"cell": {"a": 3.2, "c": 9.646}, "sites": [["Ta", "1a", 0, 0, 0], ["Ta", "2g", 0, 0, 0.3343], ["W", "2h", 0.5, 0.5, 0.1693], ["Ru", "1d", 0.5, 0.5, 0.5]], "relaxed_in": "r²SCAN", "starting_structure": "a calculated one from the Open Quantum Materials Database"}, "ground_state": {"method": "r²SCAN", "program": "our DFT code", "energy_above_hull_meV_per_atom": 11, "magnetic_order": "none"}, "notes_on_the_results": {"notes": ["Within 1.5 eV of the Fermi level the density of states, per eV and atom and averaged over about 0.1 eV, is highest (1.45) at −1.40 eV. Within 1.5 eV of the Fermi level it is lowest (0.39) at −0.10 eV."]}, "run_times": {"this_property": ["Our DFT code, r²SCAN single point with density of states (6 atoms, 484 k-points, 2,800-point k-mesh for the density of states): 29 s on 4 vCPUs (AMD EPYC)."]}}